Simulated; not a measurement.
{"material": "amorphous Hf₈₉Mg₁₁ oxide", "family": "amorphous high-κ oxides", "design": {"base": "Hf", "second": "Mg", "second_percent": 11, "third": null, "third_percent": 0, "fourth": null, "fourth_percent": 0, "nitrogen": 0}, "nominal_atomic_percent": {"Hf": 30.8, "Mg": 3.81, "O": 65.4}, "method": "One cell of this glass, which learned potentials quenched from the melt and DFT then relaxed. One cell's values scatter about the glass's. Springs kept the hot anions from pairing. So fast a quench leaves more disorder than a real glass has, and the composition may really crystallise or unmix. VASP then calculated the cells in r²SCAN+rVV10 at one k-point, without spin. A cell counts as relaxed if no force is over 0.15 eV/Å. A learned potential proposes how the ions follow a strain or a field, and directions in which it slides are pinned. That can leave one cell's modulus a fifth too high. The moduli are Voigt's averages, an upper bound. Neighbours are counted within 1.32 times the cation's usual distance to its three nearest anions, and their means are over the cations. The mean bond length averages each kind of bond's median. The formation energy is from the elements' crystals and molecules, whose runs had their own cutoff and k-meshes, with no correction. The electrons' responses are plain r²SCAN's. The spectrum is of independent electrons on a finer mesh, with the empty bands raised by HSE06's shift. Tauc's line is fitted where α is 30,000 to 200,000 per cm, and no gap is given where it ends well below the cells' lowest transitions. The index is at 633 nm, from ε∞ in a finite field, with that spectrum's dispersion.", "check_against_measurements": {"summary": "Against measurements on dense films and bulk glasses of oxides and oxynitrides, this method's mean error, and its root-mean-square error in a change, were: density 1% low and 5% (45 cases); Young's modulus 18% low and 21% (29 cases); index 1% high and 3% (34 cases); dielectric constant κ 3% low and 37% (76 cases); Tauc gap 13% low and 23% (31 cases, and 1 with no value). Over amorphous materials of all sorts, they were 1% high and 2% for 50 bond lengths, and 1% high and 13% for 53 coordination numbers. No formation energy or thermal conductivity was compared.", "properties": {"density": {"bar": "met", "least_change_taken_as_resolved": "12%"}, "Young's modulus": {"bar": "missed, with an error in a change of 21% (23% among films), against a bar of 11% and 64% for predicting no change", "least_change_taken_as_resolved": "26%"}, "refractive index": {"bar": "missed, with an error in a change of 4.1% among films, against a bar of 3.5% and 19% for predicting no change", "least_change_taken_as_resolved": "7%"}, "dielectric constant κ": {"bar": "missed, with an error in a change of 37% (45% among films), against a bar of 15% and 90% for predicting no change", "least_change_taken_as_resolved": "57%"}, "Tauc gap": {"bar": "missed, with an error in a change of 23%, against a bar of 9% and 39% for predicting no change", "least_change_taken_as_resolved": "26%"}, "mean bond length": {"bar": "missed, with an error in a change of 2.7% among films, against a bar of 2% and 22% for predicting no change", "least_change_taken_as_resolved": "4%"}, "mean coordination number": {"bar": "missed, with an error in a change of 13% (15% among films), against a bar of 10% and 69% for predicting no change", "least_change_taken_as_resolved": "17%"}}}, "atoms_in_the_cell": {"Hf": 31, "Mg": 4, "O": 66}, "density_g_per_cm3": 9.176, "youngs_modulus_gpa": 176.814, "mean_coordination": 6.514, "mean_bond_length_angstrom": 2.116, "formation_energy_ev_per_atom": -3.674, "static_dielectric_constant": 18.577, "refractive_index": 2.08, "tauc_gap_ev": 5.441, "bulk_modulus_gpa": 159.102, "shear_modulus_gpa": 67.241, "electronic_dielectric_constant": 4.204, "hse06_gap_between_levels_at_gamma_ev": 5.24, "failures": [], "structure_from_the_learned_potential": {"cubic_cell_side_angstrom": 10.691, "positions_angstrom": {"Hf": [[9.055, 8.388, 2.893], [7.739, 2.53, 10.641], [6.734, 6.155, 2.793], [4.703, 6.688, 10.38], [1.472, 8.639, 4.273], [3.718, 6.586, 6.86], [4.896, 8.821, 2.68], [10.155, 1.945, 7.533], [10.263, 7.651, 7.675], [1.626, 5.752, 10.462], [6.403, 3.63, 8.132], [0.189, 1.173, 3.168], [8.187, 3.213, 3.141], [2.287, 1.212, 5.71], [2.739, 3.23, 3.009], [8.601, 5.607, 5.714], [0.149, 5.346, 2.688], [6.719, 8.45, 5.338], [8.653, 5.63, 0.045], [10.081, 10.345, 10.547], [0.866, 4.379, 5.838], [6.996, 7.033, 8.35], [4.536, 9.645, 7.875], [7.408, 0.233, 8.272], [0.541, 2.719, 0.392], [2.837, 3.597, 8.549], [5.302, 3.602, 5.14], [1.897, 8.834, 9.604], [7.001, 9.11, 0.189], [4.27, 1.079, 10.515], [7.206, 0.85, 5.138]], "Mg": [[5.758, 1.049, 2.486], [9.847, 10.151, 5.545], [3.613, 6.237, 3.868], [5.106, 3.815, 1.159]], "O": [[8.163, 9.667, 4.568], [3.132, 8.181, 8.002], [0.148, 7.349, 3.297], [1.142, 2.624, 4.411], [4.257, 2.08, 1.709], [7.974, 2.227, 8.571], [7.204, 5.173, 7.097], [6.606, 2.461, 6.356], [5.664, 2.646, 10.209], [7.247, 4.491, 9.739], [1.075, 9.651, 0.511], [3.038, 8.293, 2.964], [2.707, 2.177, 9.978], [10.1, 1.094, 1.258], [1.885, 0.012, 4.15], [10.488, 6.053, 6.402], [9.742, 4.713, 4.291], [8.659, 6.312, 2.072], [7.106, 4.661, 4.32], [3.673, 2.492, 4.747], [0.012, 9.38, 8.78], [10.596, 1.463, 9.46], [8.212, 7.575, 6.684], [3.294, 10.266, 9.506], [1.048, 4.104, 9.509], [1.692, 4.413, 1.494], [3.518, 0.051, 6.639], [4.519, 3.4, 7.453], [7.905, 0.334, 10.319], [9.776, 3.634, 6.604], [9.0, 8.942, 0.898], [7.034, 4.41, 1.65], [2.721, 7.408, 5.345], [6.972, 8.369, 2.194], [10.388, 9.866, 3.457], [9.393, 3.668, 10.657], [6.991, 6.956, 10.536], [5.046, 6.752, 1.68], [5.524, 7.902, 6.916], [1.667, 1.857, 1.938], [7.734, 9.006, 8.863], [4.43, 4.458, 3.019], [7.996, 7.083, 4.302], [5.689, 10.225, 3.948], [5.351, 10.231, 1.104], [3.601, 4.897, 10.241], [4.588, 5.402, 5.5], [5.53, 0.485, 8.895], [2.314, 5.168, 7.197], [0.428, 0.711, 6.314], [10.098, 3.367, 2.293], [10.614, 6.052, 0.724], [1.583, 2.743, 7.116], [8.966, 1.607, 4.185], [6.358, 2.229, 3.917], [7.475, 1.842, 1.784], [8.699, 0.604, 6.739], [2.86, 7.418, 0.067], [0.256, 8.633, 5.982], [5.374, 8.467, 9.611], [0.988, 6.992, 8.968], [6.37, 10.214, 6.575], [5.453, 7.43, 4.103], [1.809, 5.045, 3.994], [5.196, 5.954, 8.516], [8.981, 6.544, 8.946]]}}, "structure_relaxed_by_dft": {"cubic_cell_side_angstrom": 10.656, "positions_angstrom": {"Hf": [[9.016, 8.354, 2.892], [7.742, 2.522, 10.623], [6.693, 6.123, 2.795], [4.677, 6.671, 10.337], [1.457, 8.623, 4.251], [3.701, 6.567, 6.837], [4.868, 8.789, 2.666], [10.12, 1.951, 7.501], [10.214, 7.638, 7.644], [1.615, 5.739, 10.418], [6.379, 3.585, 8.131], [0.18, 1.192, 3.155], [8.164, 3.209, 3.147], [2.283, 1.218, 5.682], [2.744, 3.232, 2.99], [8.57, 5.572, 5.713], [0.136, 5.332, 2.671], [6.693, 8.405, 5.324], [8.637, 5.619, 0.047], [10.048, 10.304, 10.516], [0.859, 4.377, 5.808], [6.969, 6.988, 8.327], [4.538, 9.616, 7.853], [7.401, 0.223, 8.242], [0.569, 2.693, 0.377], [2.819, 3.58, 8.517], [5.291, 3.59, 5.159], [1.888, 8.811, 9.565], [6.982, 9.075, 0.197], [4.271, 1.072, 10.48], [7.178, 0.837, 5.117]], "Mg": [[5.738, 1.05, 2.486], [9.811, 10.132, 5.501], [3.582, 6.236, 3.861], [5.09, 3.811, 1.145]], "O": [[8.131, 9.626, 4.55], [3.137, 8.15, 7.994], [0.134, 7.323, 3.295], [1.147, 2.63, 4.391], [4.249, 2.085, 1.702], [7.981, 2.217, 8.556], [7.154, 5.135, 7.076], [6.591, 2.424, 6.36], [5.658, 2.649, 10.164], [7.243, 4.481, 9.704], [1.084, 9.627, 0.522], [3.015, 8.225, 2.949], [2.687, 2.166, 9.951], [10.069, 1.101, 1.238], [1.895, 0.015, 4.125], [10.456, 6.043, 6.375], [9.701, 4.694, 4.274], [8.626, 6.268, 2.081], [7.078, 4.638, 4.325], [3.666, 2.491, 4.725], [0.016, 9.367, 8.743], [10.571, 1.448, 9.419], [8.182, 7.535, 6.662], [3.302, 10.234, 9.485], [1.031, 4.097, 9.455], [1.679, 4.405, 1.476], [3.496, 0.048, 6.627], [4.495, 3.382, 7.4], [7.884, 0.321, 10.292], [9.72, 3.638, 6.575], [8.972, 8.9, 0.905], [7.011, 4.376, 1.645], [2.695, 7.402, 5.342], [6.935, 8.337, 2.193], [10.346, 9.846, 3.439], [9.386, 3.669, 10.653], [6.97, 6.926, 10.502], [5.029, 6.74, 1.66], [5.5, 7.861, 6.893], [1.681, 1.85, 1.93], [7.726, 8.96, 8.831], [4.424, 4.471, 2.988], [7.953, 7.05, 4.288], [5.664, 10.19, 3.939], [5.325, 10.203, 1.095], [3.583, 4.87, 10.189], [4.553, 5.386, 5.468], [5.524, 0.507, 8.859], [2.303, 5.144, 7.173], [0.414, 0.724, 6.255], [10.081, 3.33, 2.314], [10.579, 6.068, 0.716], [1.557, 2.735, 7.087], [8.936, 1.592, 4.176], [6.332, 2.23, 3.912], [7.458, 1.815, 1.789], [8.675, 0.597, 6.711], [2.844, 7.394, 0.064], [0.24, 8.614, 5.956], [5.37, 8.44, 9.576], [0.983, 6.976, 8.922], [6.348, 10.167, 6.567], [5.418, 7.403, 4.087], [1.799, 5.047, 3.979], [5.168, 5.917, 8.484], [8.954, 6.506, 8.907]]}}, "run_times": ["melt and quench on the learned potential PET-MAD-S 1.6 (with VASP's single points, to correct its pressure), 6 runs (99 to 101 atoms): 2,919 to 16,110 s each on 4 vCPUs (AMD EPYC, Intel Xeon).", "r²SCAN+rVV10 relaxation in VASP, 6 runs (99 to 101 atoms): 345 to 684 s each on 16 vCPUs (AMD EPYC, Intel Xeon).", "r²SCAN response to a field in VASP, 4 runs (99 to 101 atoms): 1,094 to 2,966 s each on 16 vCPUs (AMD EPYC, Intel Xeon).", "r²SCAN+rVV10 force constants in VASP, 4 runs (99 to 101 atoms): 658 to 938 s each on 16 vCPUs (AMD EPYC).", "r²SCAN+rVV10 elastic constants in VASP, 6 runs (99 to 101 atoms): 872 to 1,685 s each on 16 vCPUs (AMD EPYC, Intel Xeon).", "HSE06 levels in VASP, 4 runs (99 to 101 atoms): 220 to 471 s each on 16 vCPUs (AMD EPYC).", "r²SCAN optical spectrum in VASP, 4 runs (99 to 101 atoms): 482 to 913 s each on 16 vCPUs (AMD EPYC, Intel Xeon)."]}